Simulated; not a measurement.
{"formula": "Zr4FePt", "space_group": "I422", "property": "magnetic ordering temperature, exchange couplings and magnons", "method": {"name": "r²SCAN linear response, with a classical Monte Carlo", "program": "The DFT code and UppASD 6.0.2"}, "notes": ["The spins are turned slightly, with all the electrons free to relax, and the energy is mapped on E = −Σ J e·e over pairs of unit vectors, so a positive J favours parallel spins.", "The Curie–Weiss temperature is much rougher than an ordering temperature, and can have the wrong sign where couplings compete.", "A coupling's neighbours are the number of such pairs that an atom of its first site has, on average.", "The values leave out spin–orbit coupling.", "The remaining notes are on the crystal's structure and ground state.", "r²SCAN puts the magnetic metals Cr, Fe and Co too low in energy beside many of their compounds, so one that has been made can seem unstable, most of all where that element is among its competing phases.", "r²SCAN can give a metal moments that are too large, or that the real one lacks, and can choose the wrong order."], "caution": "Some of these results are doubtful; see the notes after them.", "structure": {"cell": {"a": 6.697, "c": 5.312}, "sites": [["Zr", "8j", 0.1611, 0.6611, 0.25], ["Fe", "2a", 0, 0, 0], ["Pt", "2b", 0, 0, 0.5]], "relaxed_in": "r²SCAN", "starting_structure": "a calculated one, made by putting other elements into a structure from the Materials Project or the Crystallography Open Database and relaxing it with the learned potential PET-OMat"}, "values": {"curie_temperature_K": 189, "mean_field_temperature_K": 291, "curie_weiss_temperature_K": 291, "model_keeps_the_order": true, "magnon_bandwidth_meV": 133, "mean_spins_with_what_they_induce_μB": {"Fe": 2.23}, "chief_couplings": [{"pair": "Fe–Fe", "distance_Å": 5.31, "neighbours": 2, "J_meV": 25.3}, {"pair": "Fe–Fe", "distance_Å": 5.43, "neighbours": 8, "J_meV": 3.9}, {"pair": "Fe–Fe", "distance_Å": 6.7, "neighbours": 4, "J_meV": -5.1}, {"pair": "Fe–Fe", "distance_Å": 9.47, "neighbours": 4, "J_meV": 1.5}, {"pair": "Fe–Fe", "distance_Å": 10.62, "neighbours": 2, "J_meV": -2.5}, {"pair": "Fe–Fe", "distance_Å": 10.92, "neighbours": 16, "J_meV": 0.41}]}, "ground_state": {"method": "r²SCAN", "program": "dft", "energy_above_hull_meV_per_atom": 60, "magnetic_order": "ferromagnetic"}, "notes_on_the_results": {"notes": ["In this calculation it is a metal.", "All of one atom's couplings add up to: Fe +75.2 meV. The model fades them out between 12 and 24 Å, and each sum is of the faded ones, though the chief couplings are given whole.", "In the model this order is stable against every small turn, so no spiral, canting or other order lies lower.", "The magnons are from linear spin-wave theory without anisotropy, and the stiffness D of ħω = Dq² is 485 meV Å². That is an exchange stiffness A of 3.6 pJ/m. But the long waves depend too much on distant couplings for that to be given as a value. The higher magnons would be broadened by the electrons' spin flips.", "The response is on a k-mesh of 1,000 points, with a smearing of 0.1 eV.", "A metal's distant couplings converge slowly. In our test on 142 metals of up to 16 atoms, by the force theorem, a k-mesh 1.5 times as fine, with the couplings faded out by 36 Å, changed the mean-field temperature by a median 1%. It changed those stiffnesses and magnon speeds that we would give as values by a median 3%, and one in ten by over 14%, and it reversed the order's stability against small turns in 9 of the metals."]}, "run_times": {"this_property": ["r²SCAN single point (6 atoms, 5×5×5 k-mesh, spin-polarised, light settings): 7 s on 4 vCPUs (Intel Xeon).", "r²SCAN single point with exchange couplings (6 atoms, 10×10×10 k-mesh, spin-polarised): 7.1 min on 16 vCPUs (Intel Xeon).", "UppASD, classical Heisenberg Monte Carlo temperature scan with the model's ground state and spin waves (1 spin and 246 couplings per cell, supercells of some thousands of spins): 3.2 min on 2 vCPUs (AMD EPYC).", "Together these used 2.0 vCPU-hours."]}}